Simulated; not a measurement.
{"formula": "Ag2CuBr4", "space_group": "I-42m", "property": "relaxed structure and formation energy", "method": {"name": "r²SCAN+rVV10", "program": "dft"}, "notes": ["A learned potential took the relaxation's first steps, and DFT finished it. No distortion of lower symmetry was looked for, except any that an order of spins or orbitals brings, so the crystal may be unstable against one.", "The hull is built from a list of measured and predicted phases of these elements, in the same method. Most of those were relaxed by a learned potential and then loosely by DFT, which in a few left the potential's cell as it was.", "In our tests the cohesive energies of 22 transition metals missed by 0.4 eV per atom on average, and a compound carries its elements' errors in proportion.", "The formation energy is relative to fcc Ag, fcc Cu and solid Br₂.", "r²SCAN binds monovalent Cu in halides too weakly against divalent Cu and the metal, by 0.3 to 0.5 eV for each Cu atom in our tests against measurement. So it makes the real CuCl, CuBr and CuI unstable, and halides with less Cu too stable.", "Its gap is called direct or indirect in the zone of the magnetic cell, which is twice as large as the crystal's primitive cell and folds its bands.", "Without a U, the gap in r²SCAN+rVV10 of a compound with moments on an open d shell can be several times too narrow.", "r²SCAN+rVV10 can choose the wrong magnetic order, or give one to a crystal that really has none."], "caution": "Some of these results are doubtful; see the notes after them.", "values": {"formation_energy_eV_per_atom": -0.381, "energy_above_hull_meV_per_atom": 49, "cohesive_energy_eV_per_atom": 2.72, "band_gap_eV": 0.34, "gap_is_direct": false, "least_direct_gap_eV": 0.37, "density_g_per_cm3": 5.4, "volume_Å3_per_atom": 26.3, "magnetic_order": "antiferromagnetic", "kind_of_order_is_decided_in_this_method": true, "net_moment_μB_per_formula_unit": 0.0, "dimensions_of_bonding": 3, "is_polar": false, "nearest_neighbours_Å": {"Cu–Br": 2.39, "Ag–Br": 2.72}, "neighbours": {"Ag": "4 Br at 2.72 Å [AgBr₄ tetrahedron, angles 103 to 124°]", "Cu": "4 Br at 2.39 Å [CuBr₄, with angles of 95 and 145°]", "Br": "1 Cu at 2.39 Å and 2 Ag at 2.72 Å"}, "shortest_distances_of_other_pairs_Å": {"Ag–Cu": 3.94}, "lowest_mixture_of_other_formulas": [{"formula": "AgBr", "space_group": "Fm-3m", "share_of_atoms": 0.571, "formation_energy_eV_per_atom": -0.436, "structure_is_from": "the Materials Project"}, {"formula": "CuBr2", "space_group": "C2/m", "share_of_atoms": 0.429, "formation_energy_eV_per_atom": -0.422, "structure_is_from": "the Materials Project"}], "energy_above_that_mixture_meV_per_atom": 49}, "structure": {"cell": {"a": 6.77, "c": 8.035}, "sites": [["Ag", "4d", 0, 0.5, 0.25], ["Cu", "2a", 0, 0, 0], ["Br", "8i", 0.2383, 0.2383, 0.0901]], "relaxed_in": "r²SCAN+rVV10", "before_relaxation": {"source": "a calculated one from the Alexandria database", "space_group": "I-42m", "cell": {"a": 6.179, "c": 11.438}, "sites": [["Ag", "4d", 0, 0.5, 0.25], ["Cu", "2a", 0, 0, 0], ["Br", "8i", 0.2349, 0.2349, 0.113]]}}, "notes_on_the_results": {"notes": ["The crystal's relaxation moved far from the starting structure.", "Through its 4 Br, Ag shares corners with 4 Ag (Ag–Br–Ag 123°) and 4 Cu. Through its 4 Br, Cu shares corners with 8 Ag."], "on_the_method": {"known_error": "On compounds with a large volume per atom in our tests, it missed measured formation enthalpies by 0.06 eV per atom and volumes by 1.7% on average. Its competing phases and elements may have used any of our builds. Put on one zero, their energies agreed within 0.13 meV per atom in nine of ten, but about one magnetic run in fifty ended in another state."}}, "run_times": {"relaxation_and_ground_state": ["The learned potential PET-MAD, first guess at the structure, which DFT may not use (7 atoms): 15 s on 4 vCPUs (AMD EPYC).", "r²SCAN+rVV10 single point, 12 runs: from 11 s (7 atoms, 75 k-points, light settings) to 40 s (14 atoms, 32 k-points, spin-polarised, light settings) on 4 vCPUs (Intel Xeon), summing to 3.6 min.", "r²SCAN+rVV10 single point, 2 runs (14 atoms, spin-polarised): 10 s (96 k-points) and 22 s (64 k-points, light settings) on 16 vCPUs.", "r²SCAN+rVV10 relaxation, 2 runs (7 atoms, spin-polarised): 5 s (5×5×5 k-mesh, 2 steps) and 13 s (200 k-points, 10 steps) on 16 vCPUs (AMD EPYC).", "r²SCAN+rVV10 single point with band energies, 2 runs (14 atoms, 96 k-points, spin-polarised): 19 s (bands at 24 k-points) and 90 s (bands at 86 k-points) on 16 vCPUs.", "Together these used 58 vCPU-minutes."]}}